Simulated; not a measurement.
{"formula": "LiEu3O4", "space_group": "Pnma", "property": "magnetic ground state among collinear orders", "method": {"name": "r²SCAN", "program": "dft", "known_error": "On compounds whose moments are Eu's in our tests, it told rightly whether a magnet has a net moment or is an antiferromagnet in 40 of 65, gave a net moment to 25 of the 51 antiferromagnets, and gave moments to all 6 that have no magnetic order. Its competing phases and elements may have used any of our builds. Put on one zero, their energies agreed within 0.13 meV per atom in nine of ten, but about one magnetic run in fifty ended in another state."}, "notes": ["The moments are spins alone, and a site's is that within a sphere whose radius is about 0.4 of its atom's shortest bond.", "A label such as Eu1 counts that element's sites, in the structure's order.", "The polarisation is averaged over about 0.1 eV.", "r²SCAN can make the volume of a compound of divalent Eu 5% too small.", "r²SCAN can choose the wrong magnetic order in a metal."], "caution": "Some of these results are doubtful; see the notes after them.", "values": {"magnetic_order": "ferromagnetic", "kind_of_order_is_decided_in_this_method": true, "net_moment_μB_per_formula_unit": 20.0, "magnetisation_T": 2.05, "site_moments_μB": {"Eu1": 6.54, "Eu2": 6.35, "Eu3": 6.51, "O1": -0.08, "O2": -0.07, "O3": -0.07, "O4": -0.06}, "spin_polarisation_at_fermi_level_percent": 100, "whole_band_gap_of_the_insulating_spin_eV": 4.15, "list_of_orders": [{"order": "parallel spins", "energy_meV_per_magnetic_atom": 0}, {"order": "spins opposed in none of the Eu1–Eu2 pairs at 3.44 Å, none of the Eu2–Eu3 pairs at 3.57 Å, 1/3 of the Eu1–Eu2 pairs at 3.66 Å, all of the Eu2–Eu3 pairs at 4.75 Å, none of the Eu1–Eu2 pairs at 4.87 Å and all at 5.03 Å", "energy_meV_per_magnetic_atom": 10.5}, {"order": "spins opposed in none of the Eu1–Eu2 pairs at 3.44 Å, none of the Eu2–Eu3 pairs at 3.57 Å, 2/3 of the Eu1–Eu2 pairs at 3.66 Å, all of the Eu2–Eu3 pairs at 4.75 Å, none of the Eu1–Eu2 pairs at 4.87 Å and none at 5.03 Å", "energy_meV_per_magnetic_atom": 12.6}]}, "structure": {"cell": {"a": 11.367, "b": 3.447, "c": 11.62}, "sites": [["Li", "4c", 0.1531, 0.25, 0.0959], ["Eu", "4c", 0.1313, 0.25, 0.574], ["Eu", "4c", 0.3591, 0.25, 0.7969], ["Eu", "4c", 0.3991, 0.25, 0.3899], ["O", "4c", 0.022, 0.25, 0.3844], ["O", "4c", 0.2394, 0.25, 0.9614], ["O", "4c", 0.2693, 0.25, 0.2181], ["O", "4c", 0.4449, 0.25, 0.6059]], "relaxed_in": "r²SCAN", "starting_structure": "a measured one from the Crystallography Open Database"}, "ground_state": {"method": "r²SCAN", "program": "dft", "energy_above_hull_meV_per_atom": 0}, "notes_on_the_results": {"notes": ["By their coarse meshes of k-points, the list's energies can be several meV off.", "Its Eu has a moment of about 6 μB, which marks it as trivalent, or nearly so. The real trivalent ion has no moment in its ground state, since its orbital moment, which is left out here, cancels its spin. r²SCAN also puts its one empty majority-spin 4f level at or just above the Fermi level, which closes any real gap or makes it far too narrow.", "The pairs that O bridges at over 140° are Eu–O–Eu at 4.75 to 5.07 Å (145 to 169°).", "This is the lowest state found from 32 collinear starts. The list's distances and energies, per Eu, are from rougher runs with fewer k-points, on the structure relaxed from parallel spins. With the two compared states relaxed and with the full k-points, the best other state lies 10.2 meV per Eu higher. The list leaves out further states, from +13.4 up.", "It is a half-metal, with its gap in the minority spin. r²SCAN puts europium's filled 4f states too high, which often closes a gap, and then makes its magnetic order and spin polarisation unreliable. In that functional the crystal's electrons nearly fill whole bands, so the real one may well be a semiconductor."]}}